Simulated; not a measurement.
{"formula": "La4PtCu3", "space_group": "Pmm2", "property": "orbital make-up of the electronic states", "method": {"name": "r²SCAN, with Löwdin's projections of the states", "program": "our DFT code", "known_error": "In our tests on 61 crystals, our DFT code and VASP agreed within 0.05 eV on a centre and 1 point on a share nine times in ten, but another choice of orbitals often changes a share by 10 to 60% of itself, and typically moves a centre by 0.1 eV, or by 0.3 for an early metal's d and 0.7 for a metal's p."}, "notes": ["Our DFT code projects the states on free atoms' orbitals, made orthogonal by Löwdin's method, and our own script averages over energy, so counts and shares are approximate.", "A shell's centre is the mean energy of the middle 80% of its filled states, over all its element's atoms, and its marks are the means around their 10% and 90% points. Its count includes its share of the bonds, so a formally empty shell has one too.", "Energies are from the Fermi level, and states are counted down to −12 eV, or −17 for La 5d. A shell may have gaps between its marks, so its centre is a mean and needn't be a level. Weight in a distant band can pull a mark far out, and the centre too.", "Densities of states are of both spins, and are converged to about 5%, except beside narrow peaks and in dips. Those at the Fermi level are averaged over about 0.1 eV, so beside a steep edge they take in its tail.", "The rest of the states lies in shells that aren't named, such as most elements' outer s, or in no orbital, as between the atoms. Most metals' empty p shells aren't projected on, so their neighbours' counts and shares take in part of that weight.", "The d shell of La is wide enough to take in part of the neighbours' states, so its weight in the filled states and at the Fermi level can be too high.", "The f shell of La is empty in the free atom, so its count is mixed in from other states, and its weight in the filled states and at the Fermi level depends much on the projection.", "These states are calculated without spin–orbit coupling, which would split Pt 5d."], "caution": "The crystal's structure or ground state is in some doubt; see the notes after the results.", "structure": {"cell": {"a": 4.012, "b": 4.599, "c": 10.94}, "sites": [["La", "1a", 0, 0, 0], ["La", "1b", 0, 0.5, 0.2771], ["La", "1c", 0.5, 0, 0.5048], ["La", "1d", 0.5, 0.5, 0.7761], ["Pt", "1a", 0, 0, 0.7177], ["Cu", "1b", 0, 0.5, 0.5682], ["Cu", "1c", 0.5, 0, 0.2015], ["Cu", "1d", 0.5, 0.5, 0.0732]], "relaxed_in": "r²SCAN", "starting_structure": "a calculated one from the Alexandria database"}, "values": {"filled_shells": {"La 5d": {"electrons_per_atom": 2.3, "centre_eV": -1.9, "lower_mark_eV": -4.3, "upper_mark_eV": -0.2}, "La 4f": {"electrons_per_atom": 0.2, "centre_eV": -1.84, "lower_mark_eV": -3.9, "upper_mark_eV": -0.1}, "Pt 5d": {"electrons_per_atom": 8.9, "centre_eV": -3.51, "lower_mark_eV": -4.3, "upper_mark_eV": -2.5}, "Cu 3d": {"electrons_per_atom": 9.7, "centre_eV": -3.19, "lower_mark_eV": -3.7, "upper_mark_eV": -2.7}}, "states_at_the_fermi_level_per_eV_per_atom": 0.85, "mean_states_per_eV_per_atom_in_ranges_from_the_fermi_level": {"−1.5 to 0 eV": 0.58, "−0.3 to 0 eV": 0.88, "0 to 0.3 eV": 0.79, "0 to 1.5 eV": 1.2}, "shares_at_the_fermi_level_percent": {"La 5d": 67, "La 4f": 7, "Cu 3d": 3, "Pt 5d": 2, "the rest": 21}, "states_at_the_fermi_level_per_eV_per_atom_of_its_element": {"La 5d": 1.14, "La 4f": 0.11, "Pt 5d": 0.15, "Cu 3d": 0.075}}, "ground_state": {"method": "r²SCAN", "program": "our DFT code", "energy_above_hull_meV_per_atom": 30, "magnetic_order": "ferromagnetic", "kind_of_order_is_decided_in_this_method": false}, "notes_on_the_results": {"notes": ["Within 1.5 eV of the Fermi level the density of states, per eV and atom and averaged over about 0.1 eV, is highest (1.60) at +1.00 eV. Within 1.5 eV of the Fermi level it is lowest (0.10) at the lower end of that range.", "The remaining notes are on the crystal's structure and ground state.", "The magnetic order is undecided, since a rougher run with opposed spins, which are slight within the atomic spheres, ended near or below parallel spins and wasn't followed up. DFT often gives a metal weak moments that the real one lacks, so this one's may not be real."]}, "run_times": {"this_property": ["Our DFT code, r²SCAN single point with density of states (8 atoms, 288 k-points, 1,344-point k-mesh for the density of states, spin-polarised): 2.6 min on 16 vCPUs (AMD EPYC)."]}}